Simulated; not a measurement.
{"formula": "Rb3La2PuSe6", "space_group": "C2/m", "property": "electric field gradients and quadrupole couplings", "method": {"name": "r²SCAN+rVV10", "program": "dft", "known_error": "In our tests on 74 crystals, none a known magnet or with a U, 83 quadrupole couplings lay typically 10% from the measured ones, but small ones can be far off, and in four salts with nearly degenerate d orbitals Fe's Mössbauer splittings were mostly 1.6 to 3 times too large."}, "notes": ["The gradients are for atoms at rest. Vzz is the tensor's principal value of largest size. A coupling is the size of eQVzz/h, for the isotope's tabulated quadrupole moment Q (Stone, IAEA, INDC(NDS)-0833, 2021). A site's number counts its element's sites in the structure's order.", "Spin–orbit coupling is left out, which can move the gradients at and beside Pu. In our tests it moved some heavy elements' by next to nothing, and Bi's in Bi₂Se₃ by over half.", "The gradients are those of the magnetic state, whose order, uneven filling of the orbitals or slight distortion can give a site a gradient or an asymmetry that the structure's symmetry forbids. Where it makes a site's atoms differ, the largest is given. An NQR line leaves out the hyperfine field of that order, which would split it.", "The remaining notes are on the crystal's structure and ground state.", "A partly filled 5f shell has several states in r²SCAN, and a calculation can end in one that is up to 0.1 eV per atom above the lowest, with another gap and another ranking of the magnetic orders.", "r²SCAN puts the filled 5f levels of plutonium too high and the empty ones too low, so the real gap may be much wider than r²SCAN's.", "With spin–orbit coupling a gap in r²SCAN+rVV10 is usually too narrow, so it needn't be nearer the real one than the gap without.", "r²SCAN+rVV10 can choose the wrong magnetic order, or give one to a crystal that really has none."], "caution": "The crystal's structure or ground state is in some doubt; see the notes after the results.", "structure": {"cell": {"a": 7.636, "b": 13.184, "c": 8.271, "beta": 107.92}, "sites": [["Rb", "2a", 0, 0, 0], ["Rb", "4g", 0, 0.3319, 0], ["La", "4h", 0, 0.1665, 0.5], ["Pu", "2d", 0, 0.5, 0.5], ["Se", "4i", 0.2407, 0, 0.7035], ["Se", "8j", 0.2312, 0.3367, 0.7028]], "relaxed_in": "r²SCAN+rVV10", "starting_structure": "a calculated one from the Alexandria database"}, "values": {"sites": {"Rb1": {"Vzz_1e21_V_per_m2": -4.13, "asymmetry": 0.04, "isotope": "87Rb", "quadrupole_coupling_size_MHz": 13.3, "highest_NQR_line_MHz": 6.67}, "Rb2": {"Vzz_1e21_V_per_m2": -4.01, "asymmetry": 0.02, "isotope": "87Rb", "quadrupole_coupling_size_MHz": 12.9, "highest_NQR_line_MHz": 6.47}, "La": {"Vzz_1e21_V_per_m2": 4.8, "asymmetry": 0.0, "Vzz_axis": "at 57° to its shortest bond (to Se)", "isotope": "139La", "quadrupole_coupling_size_MHz": 23.9, "highest_NQR_line_MHz": 5.12}, "Pu": {"Vzz_1e21_V_per_m2": null}, "Se1": {"Vzz_1e21_V_per_m2": 1.15, "asymmetry": 0.44}, "Se2": {"Vzz_1e21_V_per_m2": 1.77, "asymmetry": 0.23}}}, "ground_state": {"method": "r²SCAN+rVV10", "program": "dft", "energy_above_hull_meV_per_atom": 1, "magnetic_order": "ferromagnetic", "kind_of_order_is_decided_in_this_method": false}, "notes_on_the_results": {"notes": ["In 10²¹ V/m², Vzz comes out as +10.2 (asymmetry 0.49) at Pu. That isn't given as a value, since the f shell may be partly filled, and this calculation can't be relied on for which of its orbitals are filled.", "The remaining notes are on the crystal's structure and ground state.", "The ground state's moments on plutonium are the spins alone, without the orbital moments that spin–orbit coupling brings. The real moments on plutonium, and their order, may be quite different, or they may vanish.", "The magnetic order is undecided, since the lowest states are too close to rank with confidence."]}, "run_times": {"this_property": ["r²SCAN+rVV10 single point with electric field gradients (12 atoms, 128 k-points, spin-polarised): 2.0 min on 16 vCPUs (Intel Xeon)."]}}